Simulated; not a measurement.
{"formula": "BaMnO3", "space_group": "P6_3mc", "property": "the optical frequencies, with the atoms that move in each", "method": {"name": "lattice dynamics at Γ, starting from the crystal as relaxed in vdW-DF2", "program": "VASP 6.6.1", "run_in": "vdW-DF2", "as_run": ["VASP calculated the vibrations at Γ from displacements in vdW-DF2, for the relaxed crystal, in its magnetic order."], "in_general": "The harmonic frequencies at the zone centre of the primitive cell are calculated in the ground state's own method and magnetic order, for a metal or an insulator. They leave out the longitudinal shift, anharmonicity and the rest of the zone, so they can't show that a crystal is stable. Against 15 or more crystals' measurements, r²SCAN's and HSE06's highest frequency was typically 2 or 3% off, more if soft. Our DFT code gives the force constants, or VASP the forces on displaced atoms, from which our own scripts take them. The scripts impose the crystal's symmetry and the acoustic sum rule, and find the modes."}, "notes": ["VASP calculated the vibrations at Γ from displacements in vdW-DF2, for the relaxed crystal, in its magnetic order."], "caution": "Some of these results are doubtful; see the notes after them.", "structure": {"cell": {"a": 5.854, "c": 4.91}, "sites": [["Ba", "2b", "1/3", "2/3", 0], ["Mn", "2a", 0, 0, 0.2468], ["O", "6c", 0.1487, 0.8513, 0.4967]], "relaxed_in": "vdW-DF2", "starting_structure": "a calculated one from the Materials Project"}, "values": {"lowest_optical_vibration_at_Γ_in_cm⁻¹": 19, "highest_vibration_at_Γ_without_the_longitudinal_shift_in_cm⁻¹": 616}, "notes_on_the_results": {"notes": ["Optical vibrations at Γ in cm⁻¹, each with the element that has the largest share of its kinetic energy: 19 (43% Ba), 70 (100% Ba), 110 (×2, 100% Ba), 117 (100% O), 127 (×2, 43% Ba), 210 (×2, 100% Mn), 243 (100% O), 313 (×2, 100% O), 321 (51% O), 352 (73% Mn), 366 (×2, 100% O), 369 (×2, 90% O), 370 (×2, 100% O), 485 (×2, 100% O), 511 (100% O), 550 (×2, 60% O), 597 (73% O), 616 (100% O). In a polar crystal these are the transverse frequencies.", "The lowest frequency is too near zero to tell whether the crystal would distort, since for such a vibration a real one under 20 cm⁻¹ can't be told from an imaginary one.", "Each element's frequency in cm⁻¹, if one of its atoms moved in every primitive cell, all in step, with the other atoms held, as a root mean square over sites and directions: Ba 86, Mn 317 and O 400. The root mean square of all the frequencies at Γ, with the three acoustic ones as zero, is 343 cm⁻¹."], "on_the_method": {"caveats": ["The lowest frequency is too near zero to tell whether the crystal would distort, since for such a vibration a real one under 20 cm⁻¹ can't be told from an imaginary one."]}}, "run_times": {"this_calculation": ["VASP, vdW-DF2 forces in one displaced cell for Γ phonons, 8 runs (10 atoms, 150 k-points, spin-polarised): 17 to 43 min each on 4 vCPUs, summing to 3.8 h."]}}